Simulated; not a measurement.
{"property": "core-level binding energies and their shifts (XPS)", "surface": "hydroxylated α-Al₂O₃(0001), with 15.3 bridging OH per nm²", "species": "What this step leaves on the surface.", "step": "Later ligand exchange, on hydroxylated α-Al₂O₃(0001), with 15.3 bridging OH per nm²: first WF₆ binds at O–H and loses F as HF; and in this step the grafted group loses F as HF to another O–H", "equation": "O–H* + O–WF₅* → (O)₂WF₄* + HF", "notation": "A star marks what is bound to the surface. The atoms before a grafted atom count the surface's hydrogens that its ligands have taken, and it may be bonded to more.", "molecules": ["WF₆, tungsten hexafluoride", "HF, hydrogen fluoride"], "structure_from": "r²SCAN+rVV10 in our DFT code relaxed it, after a search with a learned potential. In that functional the step's energy is +0.42 eV, where a negative one is downhill. That doesn't show that the step occurs, and the product may have lower forms.", "series": ["Core levels after a step on several surfaces: first WF₆ binds at X–H and loses F as HF; and in this step the grafted group loses F as HF to another X–H, changing the surface", "Core levels after a step on hydroxylated α-Al₂O₃(0001), with 15.3 bridging OH per nm²: first MF₆ binds at O–H and loses F as HF; and in this step the grafted group loses F as HF to another O–H, changing the central atom M", "Core levels after a step on hydroxylated α-Al₂O₃(0001), with 15.3 bridging OH per nm²: WF₆ loses one F after another, the first as it arrives from the gas, changing the number of ligands already lost"], "slab": "The slab was cut from the bulk crystal, with 4 Al–O₃–Al layers, of which the lowest is held. Each outer Al was replaced by three H. Its back is bare and relaxed. Here its cell has 49 Al, 84 O, 19 H, W and 4 F in all, on 1.37 nm², which makes 0.73 of the added species per nm².", "definition": "A binding energy is the energy that takes one electron out of that atom's core shell, with the other electrons relaxed and the nuclei held, as in the main line of an X-ray photoelectron spectrum (XPS). It counts from the clean face's vacuum level, with the substrate's own lines held where they are on the clean face, as spectra are aligned in practice. A measured spectrum counts from the sample's Fermi level, and so lies several eV lower, so it's the distances between the lines here, the substrate's included, that compare with one. A shift is this line less the other, so that a positive one is a higher binding energy. Its initial-state part is the change in the depth of the shell's Kohn–Sham level without a hole, and its final-state part is the rest, which is negative where the hole is better screened. Satellites, multiplets and vibrations are left out.", "method": "Plane-wave PAW DFT in VASP 6.6.1, in r²SCAN, HSE06 and PBEsol, all on that one structure, with a cutoff of 450 eV, real-space projectors, Gaussian smearing of 0.05 eV, the Γ point, and the Coulomb kernel cut off across the vacuum. The PAW files are Al_GW, O, H, W_sv_GW and F. Each energy is the difference of two self-consistent total energies, with and without the hole (ΔSCF). The hole is spherical and has no spin, and the rest of the core is frozen. The runs have no spin. The electron leaves the slab. Our own classical correction turns the thin slab, with a hole in every cell, into a thick solid with one hole. It treats the hole as a charge in a layered dielectric (after Komsa and Pasquarello, Phys. Rev. Lett. 110, 095505, 2013), whose permittivity is the slab's own answer to a field in r²SCAN. With a hole the bands' fillings are held, with few or no empty bands, so VASP's warnings of too few bands and of their order are expected. The energy is minimised until a step gains under 3 meV, or for at most 16 steps (twice, if those still gain over 30), in PBEsol from the ground state's orbitals, and then in each other functional from the last one's. That aims at the state which grows out of the ground state, though where the hole pulls an empty level down, electrons can drift into it. Charges are Bader's, from critic2, and count the hole's own. They're only a rough guide to a shift, since a hole makes its atom's basin swell, and the border between two atoms of one element moves easily. So a species' gain of Bader electrons overstates what the hole draws from the slab, most of all where its atom is bonded to the surface. A bond here is a distance within about 0.4 Å of the sum of two covalent radii.", "scale": "The calculation gives only differences, so each functional is made to match one measured line of each element, which no shift depends on: W 4f7/2 at 31.4 eV from the Fermi level in tungsten (as given by the X-Ray Data Booklet), with HSE06 made to match r²SCAN on a smaller cell of it; F 1s at 694.31 eV in HF gas (as given by Beach, 1985); O 1s at 539.9 eV in H2O gas (as given by Ozaki et al., 2016); Al 2p3/2 at 72.7 eV from the Fermi level in aluminium (as given by Preobrajenski et al., 2021), with HSE06 made to match r²SCAN on AlCl3 gas instead. ", "known_errors": "Our lab check was on OH, water and small molecules on oxides, half of them on TiO₂. r²SCAN missed 14 measured shifts between two lines of one element in one sample by 0.30 eV on average, or 11% of their mean size (HSE06 by 0.31 eV and PBEsol by 0.29 eV), and by 1.1 at most, and had the right sign in 14 of the 14 of 0.2 eV or more. It missed 4 distances between lines of unlike elements by 0.34 eV on average, or 0.16% (HSE06 by 0.26 eV and PBEsol by 0.53 eV), and by 0.5 at most. That met our own marks. It had no case like this one, with such a species on this sort of substrate, so these values' errors may be larger. A transition metal's own line in a compound is less sure: r²SCAN missed 6 measured shifts of Ti, Cr, Fe and Co between gases by 0.45 eV on average, or 18% (HSE06 by 0.30 eV). The scale of W and Al is set in a metallic crystal, and carries over to other materials less well. On such scales r²SCAN's binding energies of gases were off from measurements by -0.1 to +0.1 eV for Sn, -1.2 to -0.3 eV for Ti, -1.1 to -0.3 eV for Cr, +0.3 to +0.4 eV for Fe and +0.2 to +0.9 eV for Co (at most 0.3%), and no other element was tested. A distance between such a line and another element's has that error too, and shifts between like compounds should be surer. On the molecules by which we chose the PAW files, r²SCAN's shifts differed on average from those of all-electron PySCF, whose whole core relaxes, by 0.07 eV for W (1%; 4 molecules; 0.03 eV in the final-state part alone), 0.03 eV for F (3%; 8 molecules; 0.01 eV in the final-state part alone), 0.03 eV for O (2%; 8 molecules; 0.05 eV in the final-state part alone) and 0.15 eV for Al (6%; 6 molecules; 0.09 eV in the final-state part alone). In tests on a few insulators and semiconductors, a line moved by 0.03 eV on average and 0.16 at most with the holes twice as far apart, at the same coverage (21 holes, in PBEsol); by 0.03 eV on average and 0.10 at most with a thicker slab (9 holes, in PBEsol); by 0.01 eV on average and 0.08 at most with a finer k-mesh (15 holes, in PBEsol); by 0.03 eV on average and 0.13 at most with a cutoff of 600 eV and exact projectors (9 holes, in r²SCAN). Between our thin slabs of one compound, the distance of the substrate's own lines from each other varies by up to about 0.4 eV (0.7 in SrTiO₃). No shift of a surface species from a free molecule was checked against measurements, and such a one also has the error of the face's vacuum level. The lines are for this coverage, and include the field of the species in the other cells. In three PBEsol tests outside metals, a quarter of the coverage moved a line by 0.14 to 0.37 eV, or 14 to 27% of the species' change to the vacuum level. A line also depends on its structure: bonds 0.02 Å shorter moved one molecule's Hf 4f by 0.22 eV.", "substrate": {"about": "Its own lines are of a hole on one atom near the clean slab's middle, which is only 4 Å under its outermost atoms, moved by their initial-state shifts to the mean of that element's atoms there.", "binding_energy_eV": {"Al 2p3/2": {"r²SCAN": 77.52, "HSE06": 77.42, "PBEsol": 77.28}, "O 1s": {"r²SCAN": 534.24, "HSE06": 534.16, "PBEsol": 534.34}}, "standard_deviation_of_those_atoms'_levels_in_r²SCAN_eV": {"Al": 0.13, "O": 0.04}, "electronic_permittivity_in_the_slab's_middle_in_r²SCAN": 3.2, "change_of_the_vacuum_level_from_the_clean_face's_in_r²SCAN_eV": 1.23}, "lines": [{"line": "W 4f7/2", "atom": "W1", "which_is": "W in F4W, bonded to 4 F, and to 3 O of the surface", "atoms_like_it_with_itself": 1, "bond_lengths_ang": {"F": [1.88, 1.89, 1.89, 1.91], "surface O": [1.89, 1.89, 2.26]}, "height_over_the_clean_face's_outermost_heavy_atom_ang": 1.4, "doubt": "Its energy was slow to settle, probably as electrons drifted into a level that the hole pulls down. So every functional's value may include some or all of that transfer, and a measured line may be split, or lie higher. The functionals differ by over 1 eV, which is far more than usual.", "binding_energy_eV": {"r²SCAN": 40.69, "HSE06": 41.22, "PBEsol": 40.15}, "shifts": [{"from": "free WF6's W bonded to 6 F", "eV": {"r²SCAN": -5.18, "HSE06": -5.23, "PBEsol": -5.03}, "initial-state_part_in_r²SCAN_eV": -3.23, "final-state_part_in_r²SCAN_eV": -1.95}], "in_r²SCAN": {"bader_charge_without_and_with_the_hole_e": [3.27, 3.07], "species'_gain_of_bader_electrons_with_the_hole": 0.73, "correction_for_the_hole's_images_already_included_eV": 2.22}}, {"line": "F 1s", "atom": "F2", "which_is": "F in F4W, bonded to W", "atoms_like_it_with_itself": 4, "bond_lengths_ang": {"W": [1.89]}, "height_over_the_clean_face's_outermost_heavy_atom_ang": 2.3, "binding_energy_eV": {"r²SCAN": 688.84, "HSE06": 688.85, "PBEsol": 688.82}, "shifts": [{"from": "free WF6's F bonded to W", "eV": {"r²SCAN": -4.55, "HSE06": -4.6, "PBEsol": -4.52}, "initial-state_part_in_r²SCAN_eV": -3.36, "final-state_part_in_r²SCAN_eV": -1.19}], "in_r²SCAN": {"bader_charge_without_and_with_the_hole_e": [-0.62, 0.04], "species'_gain_of_bader_electrons_with_the_hole": 0.33, "range_of_the_like_atoms'_initial-state_shifts_from_this_one_eV": [-0.05, 0.15], "correction_for_the_hole's_images_already_included_eV": 2.39}}, {"line": "O 1s", "atom": "O3", "which_is": "surface O bonded to H and 2 Al, and to W of the species", "atoms_like_it_with_itself": 1, "bond_lengths_ang": {"H": [0.98], "Al": [1.87, 2.01], "species W": [2.26]}, "hydrogen_bonds": ["donated to O, 2.15 Å from the H", "donated to O, 2.02 Å from the H"], "height_over_the_clean_face's_outermost_heavy_atom_ang": 0.0, "binding_energy_eV": {"r²SCAN": 536.13, "HSE06": 536.11, "PBEsol": 536.11}, "shifts": [{"from": "the substrate's own line", "eV": {"r²SCAN": 1.89, "HSE06": 1.96, "PBEsol": 1.77}, "initial-state_part_in_r²SCAN_eV": 1.51, "final-state_part_in_r²SCAN_eV": 0.38}], "in_r²SCAN": {"bader_charge_without_and_with_the_hole_e": [-1.45, -0.92], "correction_for_the_hole's_images_already_included_eV": 2.19}}, {"line": "O 1s", "atom": "O4", "which_is": "surface O bonded to 2 Al, and to W of the species", "atoms_like_it_with_itself": 2, "bond_lengths_ang": {"Al": [1.84, 2.0], "species W": [1.89]}, "hydrogen_bonds": ["accepted from O, 2.25 Å from the H"], "height_over_the_clean_face's_outermost_heavy_atom_ang": 0.0, "binding_energy_eV": {"r²SCAN": 534.73, "HSE06": 534.74, "PBEsol": 534.81}, "shifts": [{"from": "the substrate's own line", "eV": {"r²SCAN": 0.49, "HSE06": 0.58, "PBEsol": 0.47}, "initial-state_part_in_r²SCAN_eV": 0.8, "final-state_part_in_r²SCAN_eV": -0.31}], "in_r²SCAN": {"bader_charge_without_and_with_the_hole_e": [-1.32, -0.82], "range_of_the_like_atoms'_initial-state_shifts_from_this_one_eV": [0.0, 0.1], "correction_for_the_hole's_images_already_included_eV": 2.23}}], "agreement_of_the_functionals": {"shifts_whose_sign_they_agree_on": 4, "shifts_whose_sign_they_disagree_on": 0, "their_mean_span": "0.14 eV, or 5% of the shifts' mean size"}, "clean_face's_top_atoms'_binding_energies_in_r²SCAN_eV": ["O bonded to H and 2 Al, 0.0 Å deep: 535.89", "O bonded to 4 Al, 2.2 Å deep: 534.48"], "structure": {"about": "In Å, with z along the outward normal. The atoms with lines are numbered, and the rest of the species and the slab's nearest atoms follow.", "cell_ang": [[12.576, 0.0, 0.0], [-6.288, 10.891, 0.0], [0.0, 0.0, 19.0]], "atoms": ["W1 0.00 0.00 0.00", "F2 -1.55 -0.66 0.86", "O3 1.64 -0.64 -1.42", "O4 0.10 1.26 -1.40", "F 0.72 -1.55 0.81", "F 1.62 0.70 0.72", "F -0.66 1.48 0.95", "H 2.39 -0.01 -1.35", "Al 1.18 2.46 -2.29", "Al 2.08 -2.21 -2.32", "O -0.77 -0.96 -1.43", "Al 0.31 -0.13 -2.83", "H 2.83 2.03 -0.54", "H -2.12 1.61 -1.43", "H 1.12 -3.43 -0.53", "H -3.09 -1.94 -0.52", "O 0.72 -1.74 -3.59", "O 1.49 1.02 -3.60", "O 3.20 -1.24 -3.54", "O 2.72 1.98 -1.49", "O -0.18 2.92 -3.55", "O 0.91 -3.29 -1.46", "O -1.28 0.32 -3.60", "H -1.54 3.63 -0.54", "O 0.77 3.98 -1.39", "O 3.60 -2.65 -1.44", "H 3.75 -2.44 -0.52", "O 4.53 -0.20 -1.42", "O -2.80 0.91 -1.44", "O -1.76 3.53 -1.47", "O -3.46 -1.74 -1.39"]}, "run_times": ["the ground state of a slab in VASP, in PBEsol and then r²SCAN and then HSE06, with its answer to a field (157 atoms): 1,997 s on 16 vCPUs (Intel Xeon).", "a core hole of a slab in VASP, in PBEsol and then r²SCAN and then HSE06, 4 runs (157 atoms): 1,284 to 1,885 s each on 16 vCPUs (AMD EPYC, Intel Xeon)."]}